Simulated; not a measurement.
{"material": "amorphous Al₀.₅Si₀.₅N₁.₁₇ on 4H-SiC", "family": "amorphous insulators on GaN and silicon carbide", "design": {"channel": "4H-SiC", "host": "Al", "guest": "Si", "share": 0.5, "nitrogen": 1}, "what": "one periodic stack of amorphous Al₀.₅Si₀.₅N₁.₁₇ and 4H-SiC(0001), with two interfaces", "formula": "Al30C120H24N78Si150", "method": "Quenched from the melt with the learned potential PET-MAD, and partly relaxed in r²SCAN with the channel's inner planes held. The barriers use this stack's line-up, HSE06 edges for the channel, and dielectric-dependent PBE0 edges for the vibrating glass. The channel is two mirrored halves, whose backs are capped with hydrogen and face each other across a gap.", "check_against_measurements": {"summary": "Barriers for holes were compared with 18 photoemission values from three groups, mostly of simple oxides on GaN. A change of insulator within one group's values was 0.63 eV off, against 1.03 eV for predicting no change, but among the metal oxides alone it was hardly better than predicting no change. Barriers for electrons failed the same check (1.6 eV off, no better than no change), and oxynitrides, the interface's own dipole and the other properties are unchecked.", "properties": {"barrier for holes": {"bar": "missed, with an error in a change of 0.63 eV, where 0.5 was allowed and predicting no change gives 1.03", "least_change_taken_as_resolved": "0.65 eV"}}, "failed": {"barrier for electrons": "an error in a change of 1.63 eV, against a bar of 0.50 and 1.60 for predicting no change"}}, "known_limit": "Against 12 measured cases on GaN and SiC, ten of this method's conduction edges were within about 0.8 eV, as often high as low. MgO's was about 3 eV too low, and that of an oxide of Al and Ti 1.5 eV too high. So a change in the barrier for electrons between insulators was no better than predicting none.", "caveats": ["By our own rule, a cell is partly crystallised if its cations' strongest Bragg peak is over half a perfect crystal's. Glassy ones have 0.15 to 0.4 of it, and some lie between.", "The hybrid's gaps of these glasses can miss those of real films by about 2 eV either way. Silica's is 9.9 eV against a measured 8.9 (Afanas'ev and Stesmans, 2000), and MgO's barriers on GaN are 2.3 eV for holes and 0.1 for electrons, against a measured 1.2 and 2.8 (Supardan and colleagues, 2019)."], "quench_ps": 13.8, "partly_crystallised": false, "strongest_bragg_peak_of_the_cations": 0.255, "barriers_ev": {"electrons": 1.099, "holes": 0.028}, "r2scan_gap_at_one_k_point_ev": 2.08, "largest_force_left_ev_angstrom": 0.105, "structure_from_learned_potential": {"lattice_angstrom": [[9.228, 5.328, 0.0], [-9.228, 5.328, 0.0], [0.0, 0.0, 45.087]], "sites_fractional": [["Si", 0.0002, 0.5018, 0.6082], ["Si", 0.1651, 0.8355, 0.6082], ["Si", 0.9994, 0.0, 0.6074], ["Si", 0.1767, 0.3396, 0.609], ["Si", 0.3282, 0.6695, 0.608], ["Si", 0.3287, 0.164, 0.6076], ["Si", 0.5001, 0.5144, 0.6075], ["Si", 0.6688, 0.8363, 0.6082], ["Si", 0.5048, 0.0047, 0.6069], ["Si", 0.6629, 0.3309, 0.6086], ["Si", 0.8302, 0.6635, 0.609], ["Si", 0.8393, 0.1688, 0.6089], ["C", 0.1626, 0.6678, 0.5938], ["C", 0.3342, 0.0001, 0.5936], ["C", 0.1655, 0.1674, 0.5937], ["C", 0.332, 0.5052, 0.5927], ["C", 0.5003, 0.8333, 0.5942], ["C", 0.498, 0.3367, 0.5958], ["C", 0.6712, 0.6725, 0.5935], ["C", 0.834, 0.0022, 0.5942], ["C", 0.6719, 0.1707, 0.594], ["C", 0.8314, 0.4973, 0.5946], ["C", 0.9979, 0.8325, 0.5942], ["C", 0.004, 0.3356, 0.5955], ["Si", 0.1658, 0.6668, 0.5519], ["Si", 0.3331, 0.9996, 0.5519], ["Si", 0.1665, 0.1669, 0.552], ["Si", 0.3329, 0.5009, 0.5517], ["Si", 0.5, 0.8326, 0.5521], ["Si", 0.4996, 0.3339, 0.5527], ["Si", 0.6677, 0.6681, 0.5519], ["Si", 0.8333, 0.0003, 0.552], ["Si", 0.6681, 0.1677, 0.552], ["Si", 0.8329, 0.4993, 0.5523], ["Si", 0.9994, 0.833, 0.5522], ["Si", 0.0007, 0.3337, 0.5526], ["C", 0.1667, 0.5, 0.5381], ["C", 0.3333, 0.8333, 0.5381], ["C", 0.1667, 1.0, 0.5381], ["C", 0.3333, 0.3333, 0.5381], ["C", 0.5, 0.6667, 0.5381], ["C", 0.5, 0.1667, 0.5381], ["C", 0.6667, 0.5, 0.5381], ["C", 0.8333, 0.8333, 0.5381], ["C", 0.6667, 1.0, 0.5381], ["C", 0.8333, 0.3333, 0.5381], ["C", 0.0, 0.6667, 0.5381], ["C", 0.0, 0.1667, 0.5381], ["Si", 0.1667, 0.5, 0.4961], ["Si", 0.3333, 0.8333, 0.4961], ["Si", 0.1667, 1.0, 0.4961], ["Si", 0.3333, 0.3333, 0.4961], ["Si", 0.5, 0.6667, 0.4961], ["Si", 0.5, 0.1667, 0.4961], ["Si", 0.6667, 0.5, 0.4961], ["Si", 0.8333, 0.8333, 0.4961], ["Si", 0.6667, 1.0, 0.4961], ["Si", 0.8333, 0.3333, 0.4961], ["Si", 0.0, 0.6667, 0.4961], ["Si", 0.0, 0.1667, 0.4961], ["C", 0.1667, 0.6667, 0.4821], ["C", 0.3333, 0.0, 0.4821], ["C", 0.1667, 0.1667, 0.4821], ["C", 0.3333, 0.5, 0.4821], ["C", 0.5, 0.8333, 0.4821], ["C", 0.5, 0.3333, 0.4821], ["C", 0.6667, 0.6667, 0.4821], ["C", 0.8333, 0.0, 0.4821], ["C", 0.6667, 0.1667, 0.4821], ["C", 0.8333, 0.5, 0.4821], ["C", 0.0, 0.8333, 0.4821], ["C", 0.0, 0.3333, 0.4821], ["Si", 0.1667, 0.6667, 0.4403], ["Si", 0.3333, 0.0, 0.4403], ["Si", 0.1667, 0.1667, 0.4403], ["Si", 0.3333, 0.5, 0.4403], ["Si", 0.5, 0.8333, 0.4403], ["Si", 0.5, 0.3333, 0.4403], ["Si", 0.6667, 0.6667, 0.4403], ["Si", 0.8333, 0.0, 0.4403], ["Si", 0.6667, 0.1667, 0.4403], ["Si", 0.8333, 0.5, 0.4403], ["Si", 0.0, 0.8333, 0.4403], ["Si", 0.0, 0.3333, 0.4403], ["C", 1.0, 0.5, 0.4264], ["C", 0.1667, 0.8333, 0.4264], ["C", 0.0, 0.0, 0.4264], ["C", 0.1667, 0.3333, 0.4264], ["C", 0.3333, 0.6667, 0.4264], ["C", 0.3333, 0.1667, 0.4264], ["C", 0.5, 0.5, 0.4264], ["C", 0.6667, 0.8333, 0.4264], ["C", 0.5, 1.0, 0.4264], ["C", 0.6667, 0.3333, 0.4264], ["C", 0.8333, 0.6667, 0.4264], ["C", 0.8333, 0.1667, 0.4264], ["Si", 1.0, 0.5, 0.3844], ["Si", 0.1667, 0.8333, 0.3844], ["Si", 0.0, 0.0, 0.3844], ["Si", 0.1667, 0.3333, 0.3844], ["Si", 0.3333, 0.6667, 0.3844], ["Si", 0.3333, 0.1667, 0.3844], ["Si", 0.5, 0.5, 0.3844], ["Si", 0.6667, 0.8333, 0.3844], ["Si", 0.5, 1.0, 0.3844], ["Si", 0.6667, 0.3333, 0.3844], ["Si", 0.8333, 0.6667, 0.3844], ["Si", 0.8333, 0.1667, 0.3844], ["C", 0.1667, 0.6667, 0.3704], ["C", 0.3333, 0.0, 0.3704], ["C", 0.1667, 0.1667, 0.3704], ["C", 0.3333, 0.5, 0.3704], ["C", 0.5, 0.8333, 0.3704], ["C", 0.5, 0.3333, 0.3704], ["C", 0.6667, 0.6667, 0.3704], ["C", 0.8333, 0.0, 0.3704], ["C", 0.6667, 0.1667, 0.3704], ["C", 0.8333, 0.5, 0.3704], ["C", 0.0, 0.8333, 0.3704], ["C", 0.0, 0.3333, 0.3704], ["H", 0.1667, 0.6667, 0.3467], ["H", 0.3333, 0.0, 0.3467], ["H", 0.1667, 0.1667, 0.3467], ["H", 0.3333, 0.5, 0.3467], ["H", 0.5, 0.8333, 0.3467], ["H", 0.5, 0.3333, 0.3467], ["H", 0.6667, 0.6667, 0.3467], ["H", 0.8333, 0.0, 0.3467], ["H", 0.6667, 0.1667, 0.3467], ["H", 0.8333, 0.5, 0.3467], ["H", 0.0, 0.8333, 0.3467], ["H", 0.0, 0.3333, 0.3467], ["Si", 0.0031, 0.5021, 0.999], ["Si", 0.1665, 0.8334, 0.0002], ["Si", 0.001, 0.0021, 0.0004], ["Si", 0.1694, 0.3365, 0.0001], ["Si", 0.3384, 0.6749, 0.9983], ["Si", 0.3372, 0.1667, 0.0001], ["Si", 0.5034, 0.4995, 0.9992], ["Si", 0.6709, 0.8326, 0.001], ["Si", 0.5051, 0.0003, 0.9996], ["Si", 0.667, 0.3311, 0.0002], ["Si", 0.8342, 0.6643, 0.0014], ["Si", 0.8323, 0.1625, 0.9973], ["C", 0.1685, 0.6681, 0.0139], ["C", 0.3357, 0.9991, 0.0133], ["C", 0.1694, 0.1687, 0.0135], ["C", 0.3364, 0.5038, 0.0125], ["C", 0.5035, 0.8344, 0.0139], ["C", 0.5004, 0.3325, 0.0147], ["C", 0.6683, 0.665, 0.0143], ["C", 0.8364, 0.002, 0.0145], ["C", 0.6705, 0.1668, 0.0137], ["C", 0.836, 0.4989, 0.0139], ["C", 0.9999, 0.8346, 0.0143], ["C", 0.9992, 0.3322, 0.0121], ["Si", 0.1671, 0.667, 0.0557], ["Si", 0.3341, 0.9998, 0.0556], ["Si", 0.1673, 0.1673, 0.0558], ["Si", 0.334, 0.5008, 0.0552], ["Si", 0.5001, 0.8333, 0.0557], ["Si", 0.4997, 0.3329, 0.056], ["Si", 0.6667, 0.6661, 0.056], ["Si", 0.834, 0.0008, 0.056], ["Si", 0.6678, 0.1666, 0.0555], ["Si", 0.834, 0.4997, 0.0559], ["Si", 0.9996, 0.8336, 0.0561], ["Si", 0.9992, 0.3329, 0.0552], ["C", 0.1667, 0.5, 0.0697], ["C", 0.3333, 0.8333, 0.0697], ["C", 0.1667, 1.0, 0.0697], ["C", 0.3333, 0.3333, 0.0697], ["C", 0.5, 0.6667, 0.0697], ["C", 0.5, 0.1667, 0.0697], ["C", 0.6667, 0.5, 0.0697], ["C", 0.8333, 0.8333, 0.0697], ["C", 0.6667, 1.0, 0.0697], ["C", 0.8333, 0.3333, 0.0697], ["C", 0.0, 0.6667, 0.0697], ["C", 0.0, 0.1667, 0.0697], ["Si", 0.1667, 0.5, 0.1117], ["Si", 0.3333, 0.8333, 0.1117], ["Si", 0.1667, 1.0, 0.1117], ["Si", 0.3333, 0.3333, 0.1117], ["Si", 0.5, 0.6667, 0.1117], ["Si", 0.5, 0.1667, 0.1117], ["Si", 0.6667, 0.5, 0.1117], ["Si", 0.8333, 0.8333, 0.1117], ["Si", 0.6667, 1.0, 0.1117], ["Si", 0.8333, 0.3333, 0.1117], ["Si", 0.0, 0.6667, 0.1117], ["Si", 0.0, 0.1667, 0.1117], ["C", 0.1667, 0.6667, 0.1257], ["C", 0.3333, 0.0, 0.1257], ["C", 0.1667, 0.1667, 0.1257], ["C", 0.3333, 0.5, 0.1257], ["C", 0.5, 0.8333, 0.1257], ["C", 0.5, 0.3333, 0.1257], ["C", 0.6667, 0.6667, 0.1257], ["C", 0.8333, 0.0, 0.1257], ["C", 0.6667, 0.1667, 0.1257], ["C", 0.8333, 0.5, 0.1257], ["C", 0.0, 0.8333, 0.1257], ["C", 0.0, 0.3333, 0.1257], ["Si", 0.1667, 0.6667, 0.1675], ["Si", 0.3333, 0.0, 0.1675], ["Si", 0.1667, 0.1667, 0.1675], ["Si", 0.3333, 0.5, 0.1675], ["Si", 0.5, 0.8333, 0.1675], ["Si", 0.5, 0.3333, 0.1675], ["Si", 0.6667, 0.6667, 0.1675], ["Si", 0.8333, 0.0, 0.1675], ["Si", 0.6667, 0.1667, 0.1675], ["Si", 0.8333, 0.5, 0.1675], ["Si", 0.0, 0.8333, 0.1675], ["Si", 0.0, 0.3333, 0.1675], ["C", 1.0, 0.5, 0.1814], ["C", 0.1667, 0.8333, 0.1814], ["C", 0.0, 0.0, 0.1814], ["C", 0.1667, 0.3333, 0.1814], ["C", 0.3333, 0.6667, 0.1814], ["C", 0.3333, 0.1667, 0.1814], ["C", 0.5, 0.5, 0.1814], ["C", 0.6667, 0.8333, 0.1814], ["C", 0.5, 1.0, 0.1814], ["C", 0.6667, 0.3333, 0.1814], ["C", 0.8333, 0.6667, 0.1814], ["C", 0.8333, 0.1667, 0.1814], ["Si", 1.0, 0.5, 0.2234], ["Si", 0.1667, 0.8333, 0.2234], ["Si", 0.0, 0.0, 0.2234], ["Si", 0.1667, 0.3333, 0.2234], ["Si", 0.3333, 0.6667, 0.2234], ["Si", 0.3333, 0.1667, 0.2234], ["Si", 0.5, 0.5, 0.2234], ["Si", 0.6667, 0.8333, 0.2234], ["Si", 0.5, 1.0, 0.2234], ["Si", 0.6667, 0.3333, 0.2234], ["Si", 0.8333, 0.6667, 0.2234], ["Si", 0.8333, 0.1667, 0.2234], ["C", 0.1667, 0.6667, 0.2374], ["C", 0.3333, 0.0, 0.2374], ["C", 0.1667, 0.1667, 0.2374], ["C", 0.3333, 0.5, 0.2374], ["C", 0.5, 0.8333, 0.2374], ["C", 0.5, 0.3333, 0.2374], ["C", 0.6667, 0.6667, 0.2374], ["C", 0.8333, 0.0, 0.2374], ["C", 0.6667, 0.1667, 0.2374], ["C", 0.8333, 0.5, 0.2374], ["C", 0.0, 0.8333, 0.2374], ["C", 0.0, 0.3333, 0.2374], ["H", 0.1667, 0.6667, 0.2611], ["H", 0.3333, 0.0, 0.2611], ["H", 0.1667, 0.1667, 0.2611], ["H", 0.3333, 0.5, 0.2611], ["H", 0.5, 0.8333, 0.2611], ["H", 0.5, 0.3333, 0.2611], ["H", 0.6667, 0.6667, 0.2611], ["H", 0.8333, 0.0, 0.2611], ["H", 0.6667, 0.1667, 0.2611], ["H", 0.8333, 0.5, 0.2611], ["H", 0.0, 0.8333, 0.2611], ["H", 0.0, 0.3333, 0.2611], ["Si", 0.5378, 0.3296, 0.8931], ["Al", 0.0616, 0.3751, 0.773], ["N", 0.6, 0.0912, 0.7883], ["Si", 0.9678, 0.6193, 0.7194], ["N", 0.235, 0.5065, 0.7516], ["N", 0.5312, 0.0118, 0.6443], ["Al", 0.9022, 0.8468, 0.8485], ["Al", 0.6837, 0.161, 0.6651], ["N", 0.9321, 0.3757, 0.8047], ["N", 0.5144, 0.489, 0.9613], ["N", 0.1257, 0.5863, 0.8495], ["N", 0.8069, 0.0376, 0.7995], ["N", 0.134, 0.0031, 0.6989], ["Si", 0.9218, 0.9673, 0.7833], ["Al", 0.0918, 0.1862, 0.8304], ["Si", 0.1697, 0.9996, 0.9471], ["Al", 0.4977, 0.4052, 0.7247], ["Si", 0.3586, 0.7398, 0.9227], ["N", 0.659, 0.3333, 0.9626], ["N", 0.0234, 0.5231, 0.96], ["N", 0.0967, 0.8533, 0.8587], ["Al", 0.2479, 0.5395, 0.8708], ["Al", 0.4114, 0.3098, 0.8307], ["N", 0.5925, 0.319, 0.7469], ["N", 0.8322, 0.1363, 0.9576], ["N", 0.0479, 0.3048, 0.7043], ["N", 0.4896, 0.7542, 0.8041], ["N", 0.1655, 0.9982, 0.9104], ["N", 0.3296, 0.1552, 0.9607], ["Si", 0.221, 0.2086, 0.7703], ["N", 0.8565, 0.1661, 0.6498], ["N", 0.3287, 0.0007, 0.7472], ["Si", 0.487, 0.8466, 0.6573], ["N", 0.3036, 0.8404, 0.9017], ["Al", 0.1337, 0.7376, 0.8317], ["N", 0.8176, 0.6346, 0.8572], ["Al", 0.8741, 0.1626, 0.7185], ["N", 0.4977, 0.5615, 0.6431], ["N", 0.7723, 0.8405, 0.7626], ["N", 0.3296, 0.5271, 0.6976], ["Al", 0.0373, 0.3419, 0.6652], ["N", 0.9999, 0.5104, 0.6487], ["Al", 0.8221, 0.8199, 0.944], ["N", 0.6608, 0.3176, 0.6493], ["Si", 0.6913, 0.5084, 0.8354], ["N", 0.8325, 0.6519, 0.9615], ["N", 0.0593, 0.6951, 0.7937], ["Si", 0.1499, 0.9908, 0.661], ["Al", 0.6337, 0.8872, 0.777], ["N", 0.5854, 0.3361, 0.8546], ["Si", 0.9745, 0.2196, 0.8772], ["N", 0.2924, 0.2697, 0.7341], ["N", 0.6773, 0.8512, 0.6489], ["N", 0.9321, 0.0675, 0.8572], ["Al", 0.5821, 0.4357, 0.7804], ["N", 0.4992, 0.8028, 0.7454], ["Si", 0.8526, 0.0001, 0.663], ["Al", 0.7538, 0.9959, 0.8404], ["Al", 0.7655, 0.342, 0.7299], ["Al", 0.4808, 0.1542, 0.7706], ["N", 0.3189, 0.7039, 0.6459], ["N", 0.0469, 0.1982, 0.9091], ["Al", 0.6231, 0.836, 0.7127], ["N", 0.5263, 0.0079, 0.9617], ["N", 0.1407, 0.8342, 0.962], ["Si", 0.0032, 0.4129, 0.8422], ["Al", 0.4978, 0.0162, 0.7147], ["N", 0.9908, 0.6903, 0.9104], ["Al", 0.4806, 0.9464, 0.8173], ["Al", 0.2022, 0.8633, 0.7776], ["Si", 0.2135, 0.3932, 0.7207], ["N", 0.703, 0.8078, 0.8466], ["N", 0.6829, 0.4779, 0.9107], ["N", 0.3113, 0.1414, 0.6454], ["Al", 0.2051, 0.1673, 0.8906], ["N", 0.9967, 0.9941, 0.6464], ["Si", 0.6669, 0.4857, 0.9484], ["Si", 0.0009, 0.169, 0.9447], ["Al", 0.1926, 0.0003, 0.8317], ["Si", 0.6501, 0.9646, 0.9473], ["Si", 0.2906, 0.0969, 0.7192], ["Si", 0.7309, 0.6965, 0.7385], ["Al", 0.6706, 0.2185, 0.8653], ["N", 0.1986, 0.3609, 0.6466], ["N", 0.5516, 0.1709, 0.9021], ["N", 0.4737, 0.8509, 0.6941], ["N", 0.1183, 0.3467, 0.8549], ["Si", 0.0034, 0.6682, 0.9471], ["N", 0.0563, 0.0401, 0.7556], ["Si", 0.7905, 0.1842, 0.7875], ["N", 0.5586, 0.8718, 0.9137], ["N", 0.2462, 0.1751, 0.8494], ["Si", 0.8177, 0.6392, 0.8947], ["N", 0.6595, 0.6913, 0.7043], ["N", 0.3824, 0.2355, 0.791], ["Al", 0.5233, 0.1638, 0.9439], ["N", 0.38, 0.3138, 0.905], ["N", 0.2985, 0.9208, 0.8141], ["Si", 0.4609, 0.2391, 0.6681], ["N", 0.8752, 0.2372, 0.7547], ["N", 0.5605, 0.5564, 0.7545], ["N", 0.3251, 0.672, 0.9604], ["Si", 0.1431, 0.8414, 0.8943], ["N", 0.4277, 0.1213, 0.6961], ["N", 0.1513, 0.8359, 0.6473], ["N", 0.0126, 0.9534, 0.8132], ["N", 0.457, 0.3783, 0.684], ["Si", 0.1568, 0.6894, 0.6634], ["N", 0.8055, 0.6319, 0.6468], ["Si", 0.82, 0.4922, 0.6619], ["Al", 0.666, 0.665, 0.6648], ["N", 0.6983, 0.153, 0.7064], ["N", 0.6822, 0.8393, 0.9636], ["Al", 0.6196, 0.7654, 0.8864], ["N", 0.143, 0.6803, 0.7018], ["N", 0.2408, 0.5583, 0.9118], ["N", 0.4447, 0.6436, 0.8662], ["N", 0.0111, 0.0107, 0.96], ["N", 0.9183, 0.7528, 0.7284], ["N", 0.1636, 0.3389, 0.9601], ["Al", 0.4272, 0.6287, 0.7673], ["Al", 0.3505, 0.3433, 0.9431], ["Al", 0.3201, 0.6818, 0.7157], ["N", 0.5893, 0.0215, 0.8526], ["Si", 0.9151, 0.5301, 0.7866], ["Si", 0.9836, 0.9395, 0.7219], ["N", 0.7777, 0.771, 0.9057], ["N", 0.8659, 0.2952, 0.8673], ["N", 0.9238, 0.5072, 0.7498], ["Al", 0.4874, 0.9746, 0.8897], ["N", 0.8521, 0.9853, 0.7025], ["N", 0.828, 0.4838, 0.6984], ["Si", 0.1759, 0.5113, 0.9464], ["Si", 0.5348, 0.6734, 0.8333], ["Si", 0.3625, 0.4546, 0.6669], ["N", 0.1392, 0.2727, 0.7926], ["N", 0.7508, 0.4912, 0.8014], ["N", 0.5331, 0.5117, 0.8224]]}, "structure_after_r2scan": {"lattice_angstrom": [[9.228, 5.328, 0.0], [-9.228, 5.328, 0.0], [0.0, 0.0, 45.087]], "sites_fractional": [["Si", 0.9999, 0.5017, 0.6082], ["Si", 0.1643, 0.8348, 0.6082], ["Si", 0.9985, 0.9993, 0.6073], ["Si", 0.1762, 0.3394, 0.6088], ["Si", 0.328, 0.6691, 0.6081], ["Si", 0.3273, 0.1629, 0.6076], ["Si", 0.499, 0.5134, 0.6077], ["Si", 0.6678, 0.8355, 0.6081], ["Si", 0.5041, 0.0042, 0.6071], ["Si", 0.6625, 0.3304, 0.6086], ["Si", 0.8293, 0.6626, 0.6089], ["Si", 0.8388, 0.1683, 0.6087], ["C", 0.1625, 0.6675, 0.5938], ["C", 0.3337, 0.9996, 0.5937], ["C", 0.1647, 0.167, 0.5937], ["C", 0.3319, 0.5047, 0.5926], ["C", 0.4999, 0.8333, 0.5941], ["C", 0.4974, 0.3361, 0.5959], ["C", 0.6701, 0.6716, 0.5935], ["C", 0.8332, 0.0016, 0.5941], ["C", 0.6712, 0.1702, 0.5939], ["C", 0.8313, 0.4972, 0.5945], ["C", 0.9974, 0.8321, 0.5941], ["C", 0.0034, 0.3356, 0.5954], ["Si", 0.1657, 0.6666, 0.552], ["Si", 0.3331, 0.9993, 0.552], ["Si", 0.1663, 0.1668, 0.5521], ["Si", 0.3328, 0.5008, 0.5517], ["Si", 0.4998, 0.8324, 0.5521], ["Si", 0.4994, 0.3338, 0.5528], ["Si", 0.6675, 0.668, 0.552], ["Si", 0.8332, 0.0002, 0.552], ["Si", 0.668, 0.1677, 0.552], ["Si", 0.8329, 0.4992, 0.5523], ["Si", 0.9993, 0.8327, 0.5522], ["Si", 0.0007, 0.3337, 0.5526], ["C", 0.1667, 0.5, 0.5381], ["C", 0.3333, 0.8333, 0.5381], ["C", 0.1667, 1.0, 0.5381], ["C", 0.3333, 0.3333, 0.5381], ["C", 0.5, 0.6667, 0.5381], ["C", 0.5, 0.1667, 0.5381], ["C", 0.6667, 0.5, 0.5381], ["C", 0.8333, 0.8333, 0.5381], ["C", 0.6667, 1.0, 0.5381], ["C", 0.8333, 0.3333, 0.5381], ["C", 0.0, 0.6667, 0.5381], ["C", 0.0, 0.1667, 0.5381], ["Si", 0.1667, 0.5, 0.4961], ["Si", 0.3333, 0.8333, 0.4961], ["Si", 0.1667, 1.0, 0.4961], ["Si", 0.3333, 0.3333, 0.4961], ["Si", 0.5, 0.6667, 0.4961], ["Si", 0.5, 0.1667, 0.4961], ["Si", 0.6667, 0.5, 0.4961], ["Si", 0.8333, 0.8333, 0.4961], ["Si", 0.6667, 1.0, 0.4961], ["Si", 0.8333, 0.3333, 0.4961], ["Si", 0.0, 0.6667, 0.4961], ["Si", 0.0, 0.1667, 0.4961], ["C", 0.1667, 0.6667, 0.4821], ["C", 0.3333, 0.0, 0.4821], ["C", 0.1667, 0.1667, 0.4821], ["C", 0.3333, 0.5, 0.4821], ["C", 0.5, 0.8333, 0.4821], ["C", 0.5, 0.3333, 0.4821], ["C", 0.6667, 0.6667, 0.4821], ["C", 0.8333, 0.0, 0.4821], ["C", 0.6667, 0.1667, 0.4821], ["C", 0.8333, 0.5, 0.4821], ["C", 0.0, 0.8333, 0.4821], ["C", 0.0, 0.3333, 0.4821], ["Si", 0.1667, 0.6667, 0.4403], ["Si", 0.3333, 0.0, 0.4403], ["Si", 0.1667, 0.1667, 0.4403], ["Si", 0.3333, 0.5, 0.4403], ["Si", 0.5, 0.8333, 0.4403], ["Si", 0.5, 0.3333, 0.4403], ["Si", 0.6667, 0.6667, 0.4403], ["Si", 0.8333, 0.0, 0.4403], ["Si", 0.6667, 0.1667, 0.4403], ["Si", 0.8333, 0.5, 0.4403], ["Si", 0.0, 0.8333, 0.4403], ["Si", 0.0, 0.3333, 0.4403], ["C", 1.0, 0.5, 0.4264], ["C", 0.1667, 0.8333, 0.4264], ["C", 0.0, 0.0, 0.4264], ["C", 0.1667, 0.3333, 0.4264], ["C", 0.3333, 0.6667, 0.4264], ["C", 0.3333, 0.1667, 0.4264], ["C", 0.5, 0.5, 0.4264], ["C", 0.6667, 0.8333, 0.4264], ["C", 0.5, 1.0, 0.4264], ["C", 0.6667, 0.3333, 0.4264], ["C", 0.8333, 0.6667, 0.4264], ["C", 0.8333, 0.1667, 0.4264], ["Si", 1.0, 0.5, 0.3844], ["Si", 0.1667, 0.8333, 0.3844], ["Si", 0.0, 0.0, 0.3844], ["Si", 0.1667, 0.3333, 0.3844], ["Si", 0.3333, 0.6667, 0.3844], ["Si", 0.3333, 0.1667, 0.3844], ["Si", 0.5, 0.5, 0.3844], ["Si", 0.6667, 0.8333, 0.3844], ["Si", 0.5, 1.0, 0.3844], ["Si", 0.6667, 0.3333, 0.3844], ["Si", 0.8333, 0.6667, 0.3844], ["Si", 0.8333, 0.1667, 0.3844], ["C", 0.1667, 0.6667, 0.3704], ["C", 0.3333, 0.0, 0.3704], ["C", 0.1667, 0.1667, 0.3704], ["C", 0.3333, 0.5, 0.3704], ["C", 0.5, 0.8333, 0.3704], ["C", 0.5, 0.3333, 0.3704], ["C", 0.6667, 0.6667, 0.3704], ["C", 0.8333, 0.0, 0.3704], ["C", 0.6667, 0.1667, 0.3704], ["C", 0.8333, 0.5, 0.3704], ["C", 0.0, 0.8333, 0.3704], ["C", 0.0, 0.3333, 0.3704], ["H", 0.1667, 0.6667, 0.3467], ["H", 0.3333, 0.0, 0.3467], ["H", 0.1667, 0.1667, 0.3467], ["H", 0.3333, 0.5, 0.3467], ["H", 0.5, 0.8333, 0.3467], ["H", 0.5, 0.3333, 0.3467], ["H", 0.6667, 0.6667, 0.3467], ["H", 0.8333, 0.0, 0.3467], ["H", 0.6667, 0.1667, 0.3467], ["H", 0.8333, 0.5, 0.3467], ["H", 0.0, 0.8333, 0.3467], ["H", 0.0, 0.3333, 0.3467], ["Si", 0.0017, 0.5005, 0.9991], ["Si", 0.1644, 0.8312, 0.0002], ["Si", 0.9989, 0.0, 0.0004], ["Si", 0.1676, 0.3345, 0.0001], ["Si", 0.3367, 0.6726, 0.9983], ["Si", 0.3347, 0.1643, 0.0], ["Si", 0.5014, 0.4977, 0.9991], ["Si", 0.6687, 0.8308, 0.001], ["Si", 0.5035, 0.9985, 0.9997], ["Si", 0.6649, 0.3291, 0.0001], ["Si", 0.8319, 0.662, 0.0015], ["Si", 0.8305, 0.1606, 0.9973], ["C", 0.1673, 0.6666, 0.0139], ["C", 0.334, 0.9973, 0.0133], ["C", 0.1676, 0.1669, 0.0134], ["C", 0.3347, 0.5019, 0.0125], ["C", 0.5018, 0.8327, 0.014], ["C", 0.4987, 0.3307, 0.0146], ["C", 0.6666, 0.6634, 0.0142], ["C", 0.8345, 0.0002, 0.0144], ["C", 0.6689, 0.1653, 0.0137], ["C", 0.8342, 0.497, 0.0138], ["C", 0.998, 0.8326, 0.0142], ["C", 0.998, 0.3307, 0.0121], ["Si", 0.167, 0.6669, 0.0556], ["Si", 0.3338, 0.9994, 0.0556], ["Si", 0.167, 0.167, 0.0557], ["Si", 0.3338, 0.5005, 0.0552], ["Si", 0.4998, 0.833, 0.0557], ["Si", 0.4993, 0.3325, 0.0559], ["Si", 0.6664, 0.6658, 0.056], ["Si", 0.8337, 0.0005, 0.0559], ["Si", 0.6677, 0.1665, 0.0555], ["Si", 0.8337, 0.4992, 0.0558], ["Si", 0.9991, 0.8332, 0.056], ["Si", 0.9988, 0.3325, 0.0552], ["C", 0.1667, 0.5, 0.0697], ["C", 0.3333, 0.8333, 0.0697], ["C", 0.1667, 1.0, 0.0697], ["C", 0.3333, 0.3333, 0.0697], ["C", 0.5, 0.6667, 0.0697], ["C", 0.5, 0.1667, 0.0697], ["C", 0.6667, 0.5, 0.0697], ["C", 0.8333, 0.8333, 0.0697], ["C", 0.6667, 1.0, 0.0697], ["C", 0.8333, 0.3333, 0.0697], ["C", 0.0, 0.6667, 0.0697], ["C", 0.0, 0.1667, 0.0697], ["Si", 0.1667, 0.5, 0.1117], ["Si", 0.3333, 0.8333, 0.1117], ["Si", 0.1667, 1.0, 0.1117], ["Si", 0.3333, 0.3333, 0.1117], ["Si", 0.5, 0.6667, 0.1117], ["Si", 0.5, 0.1667, 0.1117], ["Si", 0.6667, 0.5, 0.1117], ["Si", 0.8333, 0.8333, 0.1117], ["Si", 0.6667, 1.0, 0.1117], ["Si", 0.8333, 0.3333, 0.1117], ["Si", 0.0, 0.6667, 0.1117], ["Si", 0.0, 0.1667, 0.1117], ["C", 0.1667, 0.6667, 0.1257], ["C", 0.3333, 0.0, 0.1257], ["C", 0.1667, 0.1667, 0.1257], ["C", 0.3333, 0.5, 0.1257], ["C", 0.5, 0.8333, 0.1257], ["C", 0.5, 0.3333, 0.1257], ["C", 0.6667, 0.6667, 0.1257], ["C", 0.8333, 0.0, 0.1257], ["C", 0.6667, 0.1667, 0.1257], ["C", 0.8333, 0.5, 0.1257], ["C", 0.0, 0.8333, 0.1257], ["C", 0.0, 0.3333, 0.1257], ["Si", 0.1667, 0.6667, 0.1675], ["Si", 0.3333, 0.0, 0.1675], ["Si", 0.1667, 0.1667, 0.1675], ["Si", 0.3333, 0.5, 0.1675], ["Si", 0.5, 0.8333, 0.1675], ["Si", 0.5, 0.3333, 0.1675], ["Si", 0.6667, 0.6667, 0.1675], ["Si", 0.8333, 0.0, 0.1675], ["Si", 0.6667, 0.1667, 0.1675], ["Si", 0.8333, 0.5, 0.1675], ["Si", 0.0, 0.8333, 0.1675], ["Si", 0.0, 0.3333, 0.1675], ["C", 1.0, 0.5, 0.1814], ["C", 0.1667, 0.8333, 0.1814], ["C", 0.0, 0.0, 0.1814], ["C", 0.1667, 0.3333, 0.1814], ["C", 0.3333, 0.6667, 0.1814], ["C", 0.3333, 0.1667, 0.1814], ["C", 0.5, 0.5, 0.1814], ["C", 0.6667, 0.8333, 0.1814], ["C", 0.5, 1.0, 0.1814], ["C", 0.6667, 0.3333, 0.1814], ["C", 0.8333, 0.6667, 0.1814], ["C", 0.8333, 0.1667, 0.1814], ["Si", 1.0, 0.5, 0.2234], ["Si", 0.1667, 0.8333, 0.2234], ["Si", 0.0, 0.0, 0.2234], ["Si", 0.1667, 0.3333, 0.2234], ["Si", 0.3333, 0.6667, 0.2234], ["Si", 0.3333, 0.1667, 0.2234], ["Si", 0.5, 0.5, 0.2234], ["Si", 0.6667, 0.8333, 0.2234], ["Si", 0.5, 1.0, 0.2234], ["Si", 0.6667, 0.3333, 0.2234], ["Si", 0.8333, 0.6667, 0.2234], ["Si", 0.8333, 0.1667, 0.2234], ["C", 0.1667, 0.6667, 0.2374], ["C", 0.3333, 0.0, 0.2374], ["C", 0.1667, 0.1667, 0.2374], ["C", 0.3333, 0.5, 0.2374], ["C", 0.5, 0.8333, 0.2374], ["C", 0.5, 0.3333, 0.2374], ["C", 0.6667, 0.6667, 0.2374], ["C", 0.8333, 0.0, 0.2374], ["C", 0.6667, 0.1667, 0.2374], ["C", 0.8333, 0.5, 0.2374], ["C", 0.0, 0.8333, 0.2374], ["C", 0.0, 0.3333, 0.2374], ["H", 0.1667, 0.6667, 0.2611], ["H", 0.3333, 0.0, 0.2611], ["H", 0.1667, 0.1667, 0.2611], ["H", 0.3333, 0.5, 0.2611], ["H", 0.5, 0.8333, 0.2611], ["H", 0.5, 0.3333, 0.2611], ["H", 0.6667, 0.6667, 0.2611], ["H", 0.8333, 0.0, 0.2611], ["H", 0.6667, 0.1667, 0.2611], ["H", 0.8333, 0.5, 0.2611], ["H", 0.0, 0.8333, 0.2611], ["H", 0.0, 0.3333, 0.2611], ["Si", 0.5354, 0.3247, 0.893], ["Al", 0.0576, 0.3673, 0.7736], ["N", 0.594, 0.082, 0.7877], ["Si", 0.9647, 0.6153, 0.7197], ["N", 0.2295, 0.4986, 0.7519], ["N", 0.5321, 0.0114, 0.6444], ["Al", 0.8979, 0.8417, 0.8482], ["Al", 0.6844, 0.1621, 0.6648], ["N", 0.9272, 0.3687, 0.8046], ["N", 0.5113, 0.4863, 0.961], ["N", 0.1205, 0.581, 0.8491], ["N", 0.7996, 0.0289, 0.7993], ["N", 0.1294, 0.9987, 0.699], ["Si", 0.9163, 0.9619, 0.7831], ["Al", 0.0874, 0.1797, 0.8303], ["Si", 0.1659, 0.9956, 0.947], ["Al", 0.4924, 0.3984, 0.7248], ["Si", 0.3547, 0.7351, 0.9224], ["N", 0.6547, 0.3296, 0.9623], ["N", 0.0212, 0.5208, 0.9599], ["N", 0.0904, 0.8473, 0.8585], ["Al", 0.2423, 0.535, 0.8705], ["Al", 0.4075, 0.3042, 0.8306], ["N", 0.5879, 0.3128, 0.7468], ["N", 0.8295, 0.1331, 0.9574], ["N", 0.0452, 0.2995, 0.7039], ["N", 0.4839, 0.7467, 0.8042], ["N", 0.1628, 0.9938, 0.9102], ["N", 0.3255, 0.1511, 0.9605], ["Si", 0.2179, 0.2028, 0.7704], ["N", 0.8563, 0.1653, 0.6494], ["N", 0.3241, 0.996, 0.7471], ["Si", 0.4871, 0.8465, 0.6577], ["N", 0.2994, 0.835, 0.9011], ["Al", 0.1282, 0.7319, 0.8313], ["N", 0.8127, 0.6301, 0.8571], ["Al", 0.8712, 0.1594, 0.7185], ["N", 0.4959, 0.562, 0.6432], ["N", 0.7671, 0.8372, 0.7618], ["N", 0.3255, 0.524, 0.6978], ["Al", 0.0362, 0.3419, 0.6653], ["N", 0.9991, 0.5099, 0.6486], ["Al", 0.8186, 0.8166, 0.9439], ["N", 0.6618, 0.3178, 0.649], ["Si", 0.6871, 0.5029, 0.8353], ["N", 0.829, 0.6482, 0.9614], ["N", 0.0568, 0.6894, 0.7932], ["Si", 0.1469, 0.9888, 0.6613], ["Al", 0.6264, 0.8808, 0.7769], ["N", 0.5817, 0.3304, 0.8545], ["Si", 0.9702, 0.2137, 0.8768], ["N", 0.2872, 0.2641, 0.734], ["N", 0.6767, 0.8514, 0.6486], ["N", 0.9267, 0.0612, 0.857], ["Al", 0.5785, 0.4289, 0.7804], ["N", 0.4912, 0.7916, 0.7456], ["Si", 0.8509, 0.9989, 0.663], ["Al", 0.7481, 0.9894, 0.8403], ["Al", 0.7615, 0.3385, 0.7298], ["Al", 0.4769, 0.1486, 0.7704], ["N", 0.3187, 0.7061, 0.6459], ["N", 0.0433, 0.1923, 0.9088], ["Al", 0.6208, 0.8322, 0.7135], ["N", 0.5237, 0.0053, 0.9617], ["N", 0.1364, 0.8308, 0.9619], ["Si", 0.9986, 0.4075, 0.8421], ["Al", 0.4968, 0.0172, 0.7141], ["N", 0.9864, 0.686, 0.9102], ["Al", 0.4744, 0.9391, 0.8173], ["Al", 0.199, 0.8577, 0.7772], ["Si", 0.2097, 0.3888, 0.7208], ["N", 0.698, 0.8018, 0.8467], ["N", 0.6797, 0.474, 0.9104], ["N", 0.3078, 0.1388, 0.6454], ["Al", 0.2024, 0.1623, 0.8903], ["N", 0.9941, 0.992, 0.6463], ["Si", 0.6633, 0.4822, 0.948], ["Si", 0.9979, 0.1657, 0.9444], ["Al", 0.1869, 0.9943, 0.8316], ["Si", 0.6466, 0.9618, 0.9473], ["Si", 0.2858, 0.0922, 0.7194], ["Si", 0.7268, 0.6908, 0.7384], ["Al", 0.6664, 0.2129, 0.865], ["N", 0.1975, 0.3624, 0.6464], ["N", 0.5475, 0.1657, 0.902], ["N", 0.4744, 0.8507, 0.6944], ["N", 0.1138, 0.3414, 0.8549], ["Si", 0.9998, 0.6647, 0.9469], ["N", 0.0512, 0.0368, 0.7554], ["Si", 0.7848, 0.1763, 0.7873], ["N", 0.555, 0.8686, 0.9136], ["N", 0.2424, 0.1693, 0.8493], ["Si", 0.8136, 0.6356, 0.8945], ["N", 0.6577, 0.6887, 0.7041], ["N", 0.3805, 0.2325, 0.7907], ["Al", 0.5183, 0.1592, 0.9437], ["N", 0.3776, 0.3097, 0.9048], ["N", 0.2928, 0.9151, 0.8141], ["Si", 0.4556, 0.236, 0.6684], ["N", 0.872, 0.2309, 0.7548], ["N", 0.5577, 0.55, 0.7544], ["N", 0.3229, 0.6675, 0.9601], ["Si", 0.1387, 0.8365, 0.8939], ["N", 0.4231, 0.1189, 0.6962], ["N", 0.1492, 0.8345, 0.6474], ["N", 0.0077, 0.9483, 0.8128], ["N", 0.4535, 0.3762, 0.6839], ["Si", 0.1558, 0.689, 0.6637], ["N", 0.8033, 0.6304, 0.6466], ["Si", 0.8189, 0.4915, 0.6618], ["Al", 0.6653, 0.6657, 0.6648], ["N", 0.6976, 0.1542, 0.7059], ["N", 0.6787, 0.8365, 0.9635], ["Al", 0.6149, 0.7596, 0.8863], ["N", 0.1411, 0.6778, 0.7021], ["N", 0.2361, 0.5541, 0.9116], ["N", 0.4393, 0.6387, 0.8663], ["N", 0.0085, 0.008, 0.9598], ["N", 0.914, 0.7481, 0.7285], ["N", 0.1605, 0.3354, 0.9599], ["Al", 0.4223, 0.6196, 0.7677], ["Al", 0.3477, 0.3392, 0.943], ["Al", 0.3188, 0.679, 0.7164], ["N", 0.5853, 0.017, 0.8523], ["Si", 0.9116, 0.5244, 0.7865], ["Si", 0.9789, 0.9352, 0.722], ["N", 0.7729, 0.7664, 0.9058], ["N", 0.8611, 0.2891, 0.8671], ["N", 0.9172, 0.5008, 0.7496], ["Al", 0.4838, 0.9697, 0.8894], ["N", 0.848, 0.9819, 0.7023], ["N", 0.8266, 0.4815, 0.6981], ["Si", 0.1723, 0.508, 0.9462], ["Si", 0.5298, 0.6674, 0.8335], ["Si", 0.3602, 0.4539, 0.667], ["N", 0.1358, 0.2662, 0.7928], ["N", 0.7473, 0.4856, 0.8014], ["N", 0.5291, 0.506, 0.8225]]}, "definitions": "The barrier for holes is the channel's valence edge less the insulator's, and that for electrons is the insulator's conduction edge less the channel's. By our own rule, the glass's valence edge passes over one filled level for every 20 anions, which in oxides usually puts it 0.2 to 0.7 eV under the highest, and with nitrogen can put it further. Its conduction edge passes over up to as many empty levels that are spread over fewer than ten atoms.", "run_times": ["r²SCAN and HSE06 on the channel's crystal (8 atoms): 8 s on 16 vCPUs (Intel Xeon).", "melt, quench and vibrations of the glass with PET-MAD, 6 runs (130 atoms): 1,259 to 3,785 s each on 4 vCPUs (AMD EPYC, Intel Xeon).", "r²SCAN relaxation of the glass in the DFT code, 5 runs (130 atoms): 117 to 394 s each on 16 vCPUs (AMD EPYC, Intel Xeon).", "levels of the glass in the DFT code, once with HSE06 and twice with dielectric-dependent PBE0, 5 runs (130 atoms): 137 to 277 s each on 16 vCPUs (AMD EPYC, Intel Xeon).", "r²SCAN relaxation of the glass in the DFT code, with no result: 255 s on 16 vCPUs (Intel Xeon).", "melt and quench of the insulator on the channel with PET-MAD, 10 runs (306 atoms): 851 to 1,942 s each on 16 vCPUs (AMD EPYC, Intel Xeon).", "r²SCAN relaxation of the stack in the DFT code, 10 runs (402 atoms): 151 to 547 s each on 16 vCPUs (AMD EPYC, Intel Xeon)."]}